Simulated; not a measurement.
{"formula": "HgBeS2", "space_group": "I-42d", "property": "second-order optical susceptibility", "method": {"name": "r²SCAN perturbation theory to third order, for the electrons at low frequency with the ions held", "program": "The DFT code, with our own scripts for the figures over directions", "known_error": "In our tests on 17 crystals with gaps over 1.5 eV in r²SCAN, a main entry was typically 15% from the one measured with infrared light and at worst 3 times it, in NaNO₂, and small entries were far rougher."}, "notes": ["The response has local fields but no excitons, and keeps r²SCAN's own gap, which is about 1.9 eV on its k-mesh, though a mesh can miss the band edges.", "d is half of χ⁽²⁾, in Voigt's notation with x, y and z along a, b and c. Symmetry, and Kleinman's at low frequency, gives the entries that aren't listed, and all change sign in the inverted crystal.", "A powder's d is Kurtz and Perry's root mean square over orientations, which ignores phase matching. The largest d is a size, without its sign.", "The tests that give the known error had no compound of Hg.", "The values leave out spin–orbit coupling.", "The remaining notes are on the crystal's structure and ground state.", "The gap in r²SCAN is typically 20 to 30% too narrow, by our tests."], "structure": {"cell": {"a": 5.481, "c": 10.228}, "sites": [["Hg", "4a", 0, 0, 0], ["Be", "4b", 0, 0, 0.5], ["S", "8d", 0.3182, 0.25, 0.125]], "relaxed_in": "r²SCAN", "starting_structure": "a calculated one from the Alexandria database"}, "values": {"powder_d_pm_per_V": 22.8, "largest_d_with_pump_and_harmonic_polarised_alike_pm_per_V": 31.1, "light_polarised_for_that_d": "at θ = 55° from z and φ = 45° from x", "d_pm_per_V": {"d14": 27.0}, "refractive_indices_for_light_polarised": {"across c": 2.633, "along c": 2.482}, "miller_ratio_pm_per_V": 0.125}, "ground_state": {"method": "r²SCAN", "program": "dft", "energy_above_hull_meV_per_atom": 45, "magnetic_order": "none"}, "notes_on_the_results": {"notes": ["Miller's ratio is the powder's d over the cube of the mean linear susceptibility. The run bounds its own numerical error at 0.01 pm/V in an entry of d."]}, "run_times": {"this_property": ["r²SCAN DFPT Raman tensors and χ⁽²⁾ with their ground state (8 atoms, 5×5×5 k-mesh, 7×7×7 k-mesh for the density and further k-points of its own for the field's response): 2.6 min on 16 vCPUs (AMD EPYC)."]}}